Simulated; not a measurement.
{"material": "amorphous SiO₂/largely crystalline HfO₂ with an oxide layer of Ce, at 3.6×10¹⁴ cations/cm²", "family": "thinner and thicker dipole layers between amorphous silica and largely crystalline hafnia", "design": {"dopant": "Ce", "codopant": null, "share": 50, "cations": 4}, "added_cations_1e14_per_cm2": {"Ce": 3.63}, "method": "Learned potentials made this structure. NEP89 quenched the two films, and PET-MAD relaxed them, and then, with every mass set to 25 u, melted the middle of the stack at 5000 K, held it at 3200 K for 4.5 ps, cooled it to 1400 K in 9 ps and then to 100 K, and relaxed it. r²SCAN at 500 eV (PAW, Γ point, dipole correction) then relaxed it for up to 12 steps, towards 0.12 eV/Å. Atoms tagged 0 stayed where the potentials put them, and those tagged 2 moved as one body. The undoped stacks' and crystalline oxides' values were calculated beforehand in the DFT code, with the same PAW files. A threshold shift is the vacuum step of a blank, which is the same stack with a layer of HfO₂, less this stack's. The blank's layer has as many cations as this one. What HSE06 adds to the blank is taken from a blank with eight. No cell was tested for whether bonds still join the silica to the hafnia.", "check_against_measurements": "At this dose the method failed its check. With La, Al and Y, mean shifts from the blank were 0.165 V off, where predicting no shift gives 0.166, though the three came out in the measured order. From the stack with no layer, which wasn't the check's zero, they were 0.05 V off. The measured values were interpolated or scaled from other doses, and the other elements and quantities are unchecked at this one. No measured shift was compared for Ce.", "limits": "There is no silicon channel, gate metal or fixed charge, and the layer was put at the interface by hand. The potentials have no explicit long-range electrostatics. PET-MAD's energies favour large dipoles more than r²SCAN's do, so it probably exaggerates differences between layers. The slab's free faces can set its gap. The melt's height is fixed by an assumed volume for each oxide, which the added thickness mostly repeats.", "note": "This is one small glass. Its step scatters from glass to glass by 0.6 to 1.2 V, depending on the layer, so only the mean of many is a prediction. A state's shares are as the DFT code divides it among the atoms, and another division would give other shares.", "zero_of_the_shifts": "The blank only adds HfO₂ to HfO₂, which should shift nothing, yet its vacuum step lies 0.21 ± 0.05 V from that of the stack with no layer, for an unknown cause. So the zero of these shifts is unsure by about that much, and those from the blank were mostly more negative than the measured ones.", "threshold_shift_of_all_cells_V": {"mean": -0.343, "standard_error": 0.061, "cells": 125, "mean_from_the_stack_with_no_layer": -0.133}, "r2SCAN": {"vacuum_step_hafnia_less_silica_eV": -1.628, "slab_gap_eV": 1.212, "highest_filled_state_shares": {"O": 0.94, "Si": 0.02, "Hf": 0.02, "Ce": 0.02}, "lowest_empty_state_shares": {"O": 0.05, "Si": 0.0, "Hf": 0.0, "Ce": 0.95}, "threshold_shift_V": -0.24, "largest_force_left_eV_per_angstrom": 0.761, "dopants": {"Ce": {"effective_coordination_number": 4.95, "oxygen_bond_angstrom": 2.252, "share_of_its_oxygens_on_Si": 0.33, "share_of_its_oxygens_on_Hf": 0.71}}, "Si_O_Si_bridges": 43, "oxygens_on_one_Si": 11, "O_O_bonds": 0}, "structure_from_the_learned_potentials": {"cell_angstrom": [10.5, 10.5, 28.0], "elements": "O O O O Si O O Si Si Si O O Si O O O O Si Si O O O O O Si Si O Si O O O O O Si Si Si O Si Si Si Si O O O O O O Si O O O O O O O O O O Si Si Si O O Si O O Si O O O Si O O O Hf O O Hf O O O Hf O O Hf O Hf Hf O O O O Hf Hf Hf O O O Hf Hf O O O O O O O Hf Hf Hf Hf O O Hf Hf O O O O Hf O O Hf Hf O Hf O Hf O O O Hf O O O O O O Hf O O O O O Ce Ce O O O O O O O Ce Ce O", "tags": "010010111110011101101110100110101000000001110010011010100001000001101110212112121222212221121112211222222211111112221111121121121212121222221211111111111111", "positions_angstrom": [[6.782, 2.084, 7.518], [8.725, 8.742, 10.628], [2.41, 1.189, 8.316], [6.141, 0.869, 5.279], [1.051, 5.991, 12.361], [6.708, 7.78, 6.547], [9.117, 9.435, 13.119], [1.618, 1.389, 12.014], [10.059, 5.09, 9.839], [7.928, 9.159, 11.983], [2.562, 2.704, 12.016], [4.824, 8.987, 5.4], [7.979, 6.825, 6.965], [5.057, 1.838, 11.901], [4.473, 6.064, 10.108], [2.532, 6.63, 12.622], [10.348, 5.186, 8.201], [2.715, 0.218, 9.612], [8.074, 7.437, 9.85], [9.706, 1.882, 7.921], [1.548, 0.818, 10.53], [9.139, 7.244, 14.97], [8.806, 6.034, 10.27], [5.014, 4.557, 7.716], [5.516, 0.576, 11.057], [10.426, 5.354, 6.585], [1.465, 5.712, 6.133], [9.398, 2.338, 11.35], [2.288, 9.216, 9.237], [2.702, 5.34, 8.411], [9.679, 3.59, 10.355], [10.083, 3.88, 6.029], [0.166, 2.018, 12.385], [9.359, 0.531, 8.755], [7.016, 2.098, 5.906], [4.957, 0.007, 6.007], [5.346, 5.989, 5.457], [6.513, 0.741, 8.376], [1.21, 9.049, 8.039], [5.143, 7.518, 6.067], [9.977, 2.309, 6.375], [6.538, 7.558, 10.305], [2.149, 0.232, 12.947], [0.824, 5.503, 10.816], [9.336, 6.486, 6.09], [7.905, 10.429, 8.394], [4.152, 10.494, 10.348], [2.366, 6.455, 7.284], [0.948, 1.643, 6.04], [6.659, 10.162, 11.806], [6.265, 1.27, 9.832], [7.331, 5.355, 7.154], [1.009, 4.871, 13.588], [8.602, 1.874, 5.566], [4.119, 3.591, 10.075], [1.222, 7.476, 7.829], [6.362, 3.542, 5.506], [3.753, 7.246, 6.93], [2.174, 0.802, 6.72], [4.571, 3.233, 14.383], [5.979, 4.816, 6.435], [10.334, 9.829, 8.314], [5.356, 10.391, 7.605], [4.13, 4.898, 9.032], [1.809, 9.721, 6.692], [0.58, 7.018, 16.839], [4.082, 3.115, 11.631], [3.577, 0.885, 5.899], [9.259, 1.05, 10.331], [4.303, 1.633, 14.326], [9.161, 7.788, 13.49], [8.545, 7.534, 8.285], [7.61, 5.69, 20.895], [6.113, 3.38, 14.868], [2.358, 6.809, 21.191], [2.674, 9.244, 18.12], [0.646, 4.498, 16.462], [9.36, 1.558, 21.192], [4.998, 6.671, 14.183], [7.608, 8.216, 20.702], [3.392, 3.956, 15.297], [4.108, 4.226, 22.291], [4.1, 2.969, 20.708], [5.858, 8.182, 22.654], [2.358, 1.56, 21.193], [4.522, 4.048, 12.888], [5.86, 6.808, 21.186], [4.107, 9.475, 22.289], [2.361, 5.375, 22.721], [9.17, 4.443, 18.146], [2.36, 6.976, 19.124], [0.605, 8.216, 20.705], [5.879, 7.664, 15.613], [0.564, 3.45, 18.53], [7.528, 3.186, 18.591], [5.861, 5.374, 22.715], [0.606, 2.966, 20.71], [5.938, 4.268, 18.243], [3.51, 10.274, 14.286], [5.859, 1.558, 21.191], [9.359, 2.931, 22.663], [2.356, 8.182, 22.661], [5.858, 0.122, 22.718], [2.359, 0.124, 22.719], [4.108, 0.443, 20.899], [7.608, 2.966, 20.707], [4.125, 1.28, 17.243], [9.328, 0.848, 17.13], [9.455, 5.873, 16.458], [0.778, 8.118, 18.441], [5.948, 0.437, 17.31], [5.62, 9.336, 18.437], [8.246, 2.624, 12.472], [0.608, 9.471, 22.29], [7.609, 9.47, 22.288], [9.359, 0.121, 22.719], [4.412, 7.047, 16.767], [2.222, 1.815, 19.075], [9.355, 7.362, 18.941], [7.476, 8.138, 18.55], [7.412, 7.013, 16.848], [7.609, 0.441, 20.901], [4.12, 7.885, 18.6], [7.978, 2.862, 14.459], [9.358, 8.179, 22.657], [2.148, 0.544, 17.45], [6.006, 1.706, 19.06], [7.61, 4.224, 22.288], [5.897, 6.956, 19.149], [9.358, 5.373, 22.717], [2.304, 4.357, 18.553], [0.609, 4.223, 22.294], [8.944, 4.416, 15.065], [5.857, 2.934, 22.659], [2.1, 0.639, 15.512], [0.609, 0.44, 20.9], [0.611, 5.688, 20.901], [2.357, 2.933, 22.664], [9.36, 6.807, 21.188], [4.1, 8.218, 20.705], [0.625, 2.052, 17.095], [4.108, 5.692, 20.9], [10.353, 7.073, 12.667], [7.457, 1.944, 16.919], [4.082, 3.3, 18.392], [0.927, 3.116, 14.962], [4.421, 9.034, 12.751], [9.388, 1.606, 15.21], [2.764, 8.386, 14.981], [5.466, 9.641, 15.636], [7.928, 9.894, 17.526], [7.572, 7.715, 12.822], [9.308, 1.861, 18.956], [4.819, 7.29, 11.808], [2.811, 6.441, 14.979], [0.248, 9.982, 17.722]]}, "structure_after_r2SCAN": {"cell_angstrom": [10.5, 10.5, 28.0], "elements": "O O O O Si O O Si Si Si O O Si O O O O Si Si O O O O O Si Si O Si O O O O O Si Si Si O Si Si Si Si O O O O O O Si O O O O O O O O O O Si Si Si O O Si O O Si O O O Si O O O Hf O O Hf O O O Hf O O Hf O Hf Hf O O O O Hf Hf Hf O O O Hf Hf O O O O O O O Hf Hf Hf Hf O O Hf Hf O O O O Hf O O Hf Hf O Hf O Hf O O O Hf O O O O O O Hf O O O O O Ce Ce O O O O O O O Ce Ce O", "tags": "010010111110011101101110100110101000000001110010011010100001000001101110212112121222212221121112211222222211111112221111121121121212121222221211111111111111", "positions_angstrom": [[6.782, 2.084, 7.518], [8.906, 8.787, 10.6], [2.41, 1.189, 8.316], [6.141, 0.869, 5.279], [1.277, 6.454, 12.116], [6.708, 7.78, 6.547], [9.633, 9.896, 12.835], [1.769, 1.492, 12.041], [10.154, 5.178, 9.828], [8.306, 9.539, 11.91], [2.61, 2.921, 12.289], [4.824, 8.987, 5.4], [7.979, 6.825, 6.965], [4.751, 1.675, 11.86], [4.605, 6.136, 9.937], [2.683, 7.285, 12.187], [10.348, 5.186, 8.201], [2.794, 0.216, 9.58], [8.206, 7.5, 9.876], [9.706, 1.882, 7.921], [1.824, 1.068, 10.526], [9.976, 8.031, 14.947], [8.871, 6.074, 10.3], [5.014, 4.557, 7.716], [5.521, 0.4, 11.144], [10.426, 5.354, 6.585], [1.465, 5.712, 6.133], [9.534, 2.43, 11.303], [2.185, 9.241, 9.31], [2.702, 5.34, 8.411], [9.921, 3.662, 10.326], [10.083, 3.88, 6.029], [0.293, 2.073, 12.316], [9.359, 0.531, 8.755], [7.016, 2.098, 5.906], [4.957, 0.007, 6.007], [5.346, 5.989, 5.457], [6.513, 0.741, 8.376], [1.21, 9.049, 8.039], [5.143, 7.518, 6.067], [9.977, 2.309, 6.375], [6.674, 7.709, 10.361], [2.46, 0.33, 12.855], [0.941, 5.756, 10.69], [9.336, 6.486, 6.09], [7.905, 10.429, 8.394], [4.241, 10.252, 10.154], [2.366, 6.455, 7.284], [0.948, 1.643, 6.04], [7.154, 10.585, 11.704], [6.115, 1.226, 9.829], [7.331, 5.355, 7.154], [1.512, 5.454, 13.385], [8.602, 1.874, 5.566], [4.03, 3.628, 10.08], [1.222, 7.476, 7.829], [6.362, 3.542, 5.506], [3.753, 7.246, 6.93], [2.174, 0.802, 6.72], [5.131, 3.757, 14.242], [5.979, 4.816, 6.435], [10.334, 9.829, 8.314], [5.356, 10.391, 7.605], [4.13, 4.898, 9.032], [1.809, 9.721, 6.692], [1.477, 7.511, 16.329], [4.112, 3.166, 11.626], [3.577, 0.885, 5.899], [9.334, 1.112, 10.321], [5.347, 2.116, 14.407], [9.665, 8.35, 13.459], [8.545, 7.534, 8.285], [8.154, 6.214, 20.32], [6.577, 4.413, 14.618], [2.902, 7.333, 20.617], [3.198, 9.81, 17.655], [1.145, 5.034, 16.134], [9.904, 2.081, 20.618], [5.178, 7.193, 13.501], [8.152, 8.74, 20.128], [3.881, 4.353, 15.136], [4.652, 4.749, 21.717], [4.644, 3.492, 20.134], [6.402, 8.705, 22.08], [2.902, 2.084, 20.618], [4.828, 4.19, 12.647], [6.404, 7.331, 20.612], [4.651, 9.998, 21.714], [2.905, 5.899, 22.146], [9.718, 4.992, 17.822], [2.946, 7.511, 18.568], [1.149, 8.739, 20.13], [6.376, 8.171, 14.82], [1.113, 3.994, 18.053], [8.05, 3.735, 18.066], [6.405, 5.897, 22.14], [1.15, 3.49, 20.135], [6.478, 4.842, 17.806], [4.18, 10.909, 13.914], [6.403, 2.082, 20.616], [9.903, 3.454, 22.088], [2.9, 8.706, 22.086], [6.402, 0.646, 22.143], [2.903, 0.648, 22.144], [4.652, 0.967, 20.324], [8.152, 3.489, 20.132], [4.626, 1.695, 16.884], [9.871, 1.38, 16.625], [10.141, 6.413, 16.206], [1.4, 8.686, 17.897], [6.464, 0.983, 16.686], [6.155, 9.895, 17.852], [8.429, 2.918, 12.396], [1.152, 9.995, 21.715], [8.153, 9.994, 21.713], [9.903, 0.644, 22.145], [4.922, 7.57, 16.154], [2.739, 2.345, 18.547], [9.914, 7.833, 18.107], [7.96, 8.695, 17.888], [7.754, 7.679, 16.189], [8.153, 0.965, 20.326], [4.696, 8.426, 18.0], [8.359, 3.541, 14.327], [9.902, 8.703, 22.083], [2.674, 1.11, 16.965], [6.605, 2.233, 18.465], [8.154, 4.748, 21.713], [6.435, 7.503, 18.567], [9.901, 5.897, 22.142], [2.873, 4.881, 18.098], [1.153, 4.746, 21.719], [9.355, 5.134, 14.794], [6.401, 3.457, 22.084], [2.751, 1.54, 15.017], [1.153, 0.963, 20.325], [1.154, 6.212, 20.326], [2.901, 3.456, 22.09], [9.904, 7.331, 20.613], [4.644, 8.742, 20.13], [1.166, 2.57, 16.654], [4.652, 6.216, 20.325], [10.529, 7.423, 12.479], [7.955, 2.572, 16.276], [4.624, 3.852, 17.823], [1.473, 3.565, 14.57], [5.056, 9.793, 12.385], [9.983, 2.316, 14.828], [3.418, 9.12, 14.646], [6.015, 10.11, 15.092], [8.432, 10.493, 16.951], [7.969, 8.274, 13.112], [9.794, 2.357, 18.413], [4.708, 7.701, 11.314], [3.164, 7.117, 14.708], [0.801, 10.492, 17.092]]}, "run_times": ["melt and quench of 2 cells with the learned potential PET-MAD, 64 runs (156 atoms): 2,606 to 5,207 s each on 4 vCPUs (AMD EPYC, Intel Xeon).", "r²SCAN relaxation, 128 runs (156 atoms): 310 to 4,120 s each on 16 vCPUs (AMD EPYC, Intel Xeon).", "HSE06 single point, 4 runs (156 atoms): 414 to 1,351 s each on 16 vCPUs (AMD EPYC)."]}